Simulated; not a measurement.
{"formula": "NbB2", "space_group": "P6/mmm", "property": "relaxed structure and ground state", "method": {"name": "r²SCAN-L", "program": "VASP 6.6.1", "in_general": "The crystal is relaxed with density functional theory in VASP, a plane-wave PAW code, using r²SCAN-L, a meta-GGA functional that takes the density's Laplacian in place of the orbitals' kinetic energy, with spin. DFT starts from a learned potential's guess (PET-MAD or PET-OMat) where that lies near the starting structure, and from the starting structure too where the guess goes far. A few collinear magnetic orders are tried wherever a moment survives, and the relaxation keeps the starting symmetry unless such an order lowers it. All this is at 0 K, for perfectly ordered crystals, without zero-point energy, spin–orbit coupling, a Hubbard U or long-range dispersion forces. VASP gives the energies, forces and stresses, and our own optimiser moves the atoms and the cell, with the stress corrected for the finite cutoff. With moments it converges badly in VASP at these settings. In our tests on 16 small magnets a tenth of its runs failed, and only four crystals had a result after four or more hours on 16 CPUs. Four elements that it doesn't take here converged in it to energies that seem too low by over 0.1 eV per atom, and a compound could do the same.", "caveats": ["In our tests this functional took one or more elements, which it isn't run on, to energies that seem too low by over 0.1 eV per atom. A compound could do the same."]}, "structure": {"cell": {"a": 3.1, "c": 3.34}, "sites": [["Nb", "1a", 0, 0, 0], ["B", "2d", "1/3", "2/3", 0.5]], "relaxed_in": "r²SCAN-L", "starting_structure": "a calculated one from the Materials Project", "before_relaxation": {"space_group": "P6/mmm", "cell": {"a": 3.111, "c": 3.345}, "sites": [["Nb", "1a", 0, 0, 0], ["B", "2d", "1/3", "2/3", 0.5]]}}, "values": {"volume_Å3_per_atom": 9.26, "density_g_per_cm3": 6.84, "formation_energy_eV_per_atom": -0.696, "band_gap_eV": 0.0, "magnetic_order": "none"}, "notes_on_the_results": {"notes": ["Relaxed NbB₂: space group P6/mmm, 3 atoms in the primitive cell, 9.26 Å³ per atom, 6.84 g/cm³", "Neighbours: Nb has 12 B at 2.45 Å and 8 Nb (6 at 3.10 and 2 at 3.34 Å). B has 3 B at 1.79 Å and 6 Nb at 2.45 Å.", "Formation energy: −0.696 eV per atom, from bcc Nb (space group Im-3m) and α-rhombohedral B (space group R-3m).", "Magnetism: no moments. No lower state came from starting with parallel spins.", "Band gap (r²SCAN-L): none, so it is a metal. The density of states at the Fermi level, averaged over about 0.1 eV, is 0.36 per eV per atom."]}, "run_times": {"this_calculation": ["VASP, r²SCAN-L single point, 3 runs (3 atoms, light settings): from 26 s (6×6×6 k-mesh, spin-polarised) to 37 s (10×10×10 k-mesh, spin-polarised) on 4 vCPUs (AMD EPYC), summing to 96 s.", "The learned potential PET-OMat, finite-difference Hessian to precondition DFT's relaxation, 2 runs (3 atoms): 7 to 8 s each on 4 vCPUs.", "VASP, r²SCAN-L relaxation (3 atoms, 900 k-points, 4 steps): 88 s on 4 vCPUs (AMD EPYC).", "VASP, r²SCAN-L relaxation (3 atoms, 4,624 k-points, 3 steps): 1.9 min on 16 vCPUs (AMD EPYC).", "VASP, r²SCAN-L single point with band energies (3 atoms, 2,028 k-points, bands at 317 k-points): 71 s on 4 vCPUs (AMD EPYC).", "Together these used 48 vCPU-minutes."]}}